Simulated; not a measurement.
{"formula": "Ba3MgNb2O9", "space_group": "P-3m1", "property": "point defect", "of": {"defect": "O vacancy", "site": ["O", "6i", 0.1718, 0.8282, 0.6745]}, "method": {"name": "r²SCAN supercell at one k-point, searched from several starting structures in PBEsol, relaxed in VASP, given its energies by single points in our DFT code, corrected for its size, and set against HSE06's band edges", "program": "VASP 6.6.1 for the supercells' structures, with our DFT code for their energies, our DFT code for the band edges and the permittivity, and pydefect 0.10.1 for the correction", "known_error": "Seven anion vacancies' levels were 0.6 eV from measured ones on average; formation energies were 0.5 eV off for Schottky and Frenkel pairs, nearly all in halides, and a like calculation of neutral oxygen vacancies was 0.8 eV off. All those tests but the oxygen vacancies' had VASP's energies for the supercells, and not our DFT code's. The cells weren't relaxed again in our DFT code, which would usually change the energies only slightly. A capture's relaxation and emission peak are more sensitive to that."}, "notes": ["The remaining notes are on the crystal's structure and ground state.", "In a wide-gap oxide of Ti, V, Nb, Ta, Mo or W, the gap in r²SCAN is typically 0 to 15% below the measured edge of absorption, by our tests."], "caution": "Some of these results are doubtful; see the notes after them.", "values": {"host_band_gap_eV": 4.27, "stable_charges": [2, 1, 0], "further_charges_may_be_stable": true, "transition_levels": [{"charges": "+2/+1", "above_valence_band_eV": 3.62, "below_conduction_band_eV": 0.65, "kind": "electron localised at the defect"}, {"charges": "+1/0", "above_valence_band_eV": null, "below_conduction_band_eV": null}], "formation_energy_with_fermi_level_at_valence_band_top_eV": {"+2": -6.35, "+1": -2.73, "0": 1.38}, "formation_energy_with_fermi_level_in_mid_gap_eV": -2.08, "growth_for_these_energies": {"favours_the_defect": "most", "chemical_potentials_from_elements_at_0_K_eV": {"O": -5.14}, "in_equilibrium_with": ["elemental Nb", "solid MgO from the Materials Project", "solid BaO from the Materials Project"]}, "opposite_growth": {"chemical_potentials_from_elements_at_0_K_eV": {"O": -1.1}, "in_equilibrium_with": ["O₂ gas at 1000 K and 1 bar"], "adds_to_formation_energy_eV": 4.04}, "unpaired_electrons": {"+2": 0, "+1": 1, "0": 0}, "capture_of_a_carrier": {"charge_before": 1, "captures": "hole", "zero_phonon_line_eV": 3.62, "relaxation_energy_eV": null, "mean_phonon_energy_meV": null, "huang_rhys_factor": null, "classical_barrier_to_nonradiative_capture_eV": null, "emission_peak_if_radiative_eV": null, "emission_width_at_300_K_eV": null}}, "structure": {"cell": {"a": 5.785, "c": 7.1}, "sites": [["Ba", "1a", 0, 0, 0], ["Ba", "2d", "1/3", "2/3", 0.3331], ["Mg", "1b", 0, 0, 0.5], ["Nb", "2d", "1/3", "2/3", 0.8212], ["O", "3e", 0.5, 0, 0], ["O", "6i", 0.1718, 0.8282, 0.6745]], "relaxed_in": "r²SCAN", "starting_structure": "a measured one from the Crystallography Open Database"}, "ground_state": {"method": "r²SCAN", "program": "our DFT code", "energy_above_hull_meV_per_atom": 0, "magnetic_order": "none"}, "notes_on_the_results": {"notes": ["Charges from +2 to 0 were calculated, in a supercell of 90 atoms whose images lie 10.0 Å apart. There, at one mean-value k-point, away from Γ, VASP relaxed eight defect structures with PBEsol, and then, with r²SCAN, the best at each charge that the defect held. A relaxation stops, often at its first step in the second functional, once it is predicted to gain under 4 meV more in the first or 8 meV in the second, and that gain is counted. One that runs out of steps may have up to 50 meV left. The size correction (after Kumagai and Oba) uses a static permittivity of 27 to 45 by axis. Of two sites it is on the one that is lowest at a charge of +2, by 0.36 eV in PBEsol. Its other charges were started only there, and on another site its levels may differ.", "Aligned by the mean electrostatic potential, HSE06's valence-band top lies 0.74 eV below r²SCAN's, and its conduction-band bottom 0.30 eV above r²SCAN's, whose gap is 3.24 eV with the supercell's settings. Unless it is said below, a deep level stays put while those edges move, so its depth changes by that edge's shift.", "The formation energies and levels are from single points in our DFT code with r²SCAN, at the same k-point, on the structures that VASP relaxed: the perfect cell's and the defect's at charges of +2, +1 and 0, and also as the trapped electron distorts it. The elements' energies are our DFT code's too, as the chemical potentials are. The structures, the spins, the orbitals that decide which states count and the relaxation that follows a capture are VASP's. So are r²SCAN's own gap and band edges above, and the energy by which the perfect crystal traps a carrier, which therefore compares only roughly with the energies here.", "At the level (+2/+1) the electron is localised on a single Nb (one with 5 O neighbours). Its energy is taken from the orbital that it fills, in the distorted cell with that orbital empty, since r²SCAN would spread it out, and moves with the conduction-band bottom from r²SCAN to HSE06. The level (+1/0) isn't settled, since if the localised electron comes out too deep, it comes out too near the conduction band. The crossing (+2/0) doesn't depend on that, and lies 3.87 eV above the valence-band top.", "At a charge of +2, its nearest Nb (at first 1.92 Å away) moves about 0.25 Å outwards, and its nearest Mg (at first 2.12 Å away) moves about 0.2 Å outwards. At a charge of 0, its nearest Nb (at first 1.92 Å away) moves about 0.1 Å outwards, and its nearest Mg (at first 2.12 Å away) moves about 0.1 Å outwards. At a charge of +1 the defect has the localised electron. 56% of its orbital is on one Nb, with 8% on one O nearby. The Nb's 5 bonds to O, of 1.86 to 2.02 Å, change by between −0.02 and +0.13 Å.", "At a charge of +1 the defect can capture a hole from the valence-band top, which frees 3.62 eV. The energy that the atoms then give to phonons is too sensitive to the small forces that were left on the initial structure, so it isn't given, and nor is what follows from it. Any error in HSE06's gap passes into these energies. The hole is taken from its band's edge, though by this method it first traps itself in this crystal, by 0.48 eV, which would lower the zero-phonon line by as much.", "No run was made at a negative charge, since the search stops where PBEsol shows no level of the defect's own for more electrons, so such a state isn't ruled out.", "These numbers aren't settled, and are only for information. Counted from the valence-band top, the runs put the level (+1/0) at 4.12 eV.", "O₂ is taken as no richer than at 1000 K and 1 bar, and all else is at 0 K. With the Fermi level less than 3.18 eV above the valence-band top its energy is below zero, so it would form until it had pushed the Fermi level back.", "The charge +1 is stable by only 0.25 eV, which is within this method's error, so it may not be stable at all. In such a compound of Nb, HSE06's gap may be too wide as well as too narrow, and the levels' depths err with it. The edges' error also passes into the formation energies of charged states, and of those with a shallow or localised carrier."]}, "run_times": {"this_property": ["Our DFT code, r²SCAN single point, 6 runs: from 8 s (15 atoms, 4×4×4 k-mesh) to 87 s (89 atoms, 1 k-point, charged cell) on 4 vCPUs, summing to 4.9 min.", "Our DFT code, HSE06 single point with band energies (15 atoms, 36 k-points, bands at 2 k-points): 39 s on 16 vCPUs (AMD EPYC).", "Our DFT code, r²SCAN single point with band energies, 2 runs (15 atoms, 100 k-points): 9 s (bands at 4 k-points) and 14 s (bands at 16 k-points) on 4 vCPUs.", "Our DFT code, r²SCAN DFPT Γ-point phonons, permittivity and Born charges with their ground state (15 atoms, 4×4×4 k-mesh, further k-points of its own for the field's response): 44 s on 16 vCPUs (Intel Xeon).", "pydefect, finite-size charge corrections, 13 runs: 2 to 5 s each on 4 vCPUs, summing to 36 s.", "Its runs, timed or not, include those on the perfect crystal, and any on an element, but not those behind its hull of competing phases."]}}